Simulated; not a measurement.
{"formula": "Nb12WO33", "space_group": "C2", "property": "dielectric response", "method": {"name": "r²SCAN perturbation theory, at 0 K", "program": "dft", "known_error": "In our tests against measurements, in r²SCAN, electronic permittivities over 5, in transition metals' compounds, were typically 16% too high (12 crystals), and static ones over 40 were from 6 to 130% too high, the largest worst (8, mostly measured at room temperature)."}, "notes": ["The indices and the reflectance, at normal incidence, hold well below the gap and above the vibrations, and the polarisability is by Clausius and Mossotti's relation. A single permittivity is a mean over directions, and the single index and the reflectance follow from the mean electronic permittivity. The principal indices are listed lowest first, and the birefringence is their spread.", "Tensors have x along a and y in the plane of a and b, and a Born tensor is that of the atom at its site's listed position, with a row for each direction of the field. An element's sites are numbered in the structure's order.", "The listed frequencies are harmonic, at Γ and transverse, with each degenerate set given once. Stability away from Γ wasn't calculated.", "The static permittivity is for a cell that keeps its shape, so it leaves out any part from a piezoelectric strain.", "The values leave out spin–orbit coupling.", "The remaining notes are on the crystal's structure and ground state.", "The gap in r²SCAN is typically 20 to 30% too narrow, by our tests."], "caution": "Some of these results are doubtful; see the notes after them.", "values": {"static_permittivity": 43.4, "electronic_permittivity": 5.08, "ionic_permittivity": 38.3, "refractive_index": 2.25, "principal_refractive_indices": [2.24, 2.247, 2.271], "birefringence": 0.031, "reflectance_below_the_gap": 0.148, "electronic_polarisability_Å3_per_formula_unit": 87.8, "static_permittivity_tensor": [[41.1, 0, 3.1], [0, 45.7, 0], [3.1, 0, 43.5]], "electronic_permittivity_tensor": [[5.03, 0, 0.04], [0, 5.05, 0], [0.04, 0, 5.14]], "born_charges_e": [{"site": "Nb1", "mean": 7.69, "tensor": [[7.35, 0.07, 0.89], [-0.12, 7.29, -0.09], [0.92, -0.01, 8.43]]}, {"site": "Nb2", "mean": 8.58, "tensor": [[8.38, -0.1, -0.25], [-0.04, 9.22, -0.15], [0.15, -0.41, 8.15]]}, {"site": "Nb3", "mean": 7.13, "tensor": [[6.54, -0.19, -0.34], [0.21, 6.89, 0.3], [-0.22, -0.05, 7.96]]}, {"site": "Nb4", "mean": 7.34, "tensor": [[8.03, 0.06, 0.14], [-0.3, 7.17, 0.2], [0.26, -0.24, 6.83]]}, {"site": "Nb5", "mean": 7.63, "tensor": [[7.13, 0.03, 0.27], [0.01, 7.31, -0.02], [0.8, -0.01, 8.44]]}, {"site": "Nb6", "mean": 7.5, "tensor": [[8.26, -0.02, -0.88], [0.07, 7.17, -0.17], [-0.77, 0.02, 7.07]]}, {"site": "W", "mean": 4.86, "tensor": [[5.19, 0, 1.0], [0, 4.2, 0], [-1.08, 0, 5.21]]}, {"site": "O1", "mean": -3.05, "tensor": [[-2.03, 0, -1.79], [0, -1.08, 0], [-1.86, 0, -6.04]]}, {"site": "O2", "mean": -2.84, "tensor": [[-5.71, 0.2, 1.71], [0.1, -0.96, -0.08], [1.57, -0.08, -1.84]]}, {"site": "O3", "mean": -2.21, "tensor": [[-0.9, -0.15, -0.74], [0.01, -1.49, -0.86], [-0.35, -1.26, -4.24]]}, {"site": "O4", "mean": -2.96, "tensor": [[-2.04, 0.05, -2.21], [-0.06, -1.02, -0.18], [-2.01, 0.09, -5.82]]}, {"site": "O5", "mean": -3.17, "tensor": [[-2.36, -0.03, 0.27], [0.03, -5.66, -0.03], [0.33, 0.02, -1.48]]}, {"site": "O6", "mean": -2.23, "tensor": [[-4.26, 1.25, 0.4], [0.86, -1.5, 0], [0.83, -0.17, -0.95]]}, {"site": "O7", "mean": -3.25, "tensor": [[-1.31, 0.07, 0.06], [0.05, -7.2, 0.18], [-0.01, 0.3, -1.25]]}, {"site": "O8", "mean": -3.1, "tensor": [[-2.48, 0.13, 0.32], [0.06, -5.37, -0.04], [0.34, 0.06, -1.45]]}, {"site": "O9", "mean": -3.12, "tensor": [[-1.8, 0.01, -1.91], [0.02, -1.26, 0.03], [-2.05, 0.02, -6.3]]}, {"site": "O10", "mean": -2.88, "tensor": [[-5.85, -0.21, 1.89], [-0.13, -0.95, 0.02], [1.59, 0.06, -1.85]]}, {"site": "O11", "mean": -3.17, "tensor": [[-1.45, -0.05, -0.26], [0.04, -5.6, 0.09], [-0.27, 0.17, -2.47]]}, {"site": "O12", "mean": -2.68, "tensor": [[-1.79, -0.03, -1.36], [-0.02, -0.91, -0.12], [-1.59, -0.1, -5.34]]}, {"site": "O13", "mean": -2.92, "tensor": [[-5.68, 0.08, 1.97], [-0.19, -1.02, 0.05], [2.24, -0.05, -2.06]]}, {"site": "O14", "mean": -2.97, "tensor": [[-6.08, -0.07, 1.87], [0.05, -1.2, -0.04], [1.61, 0.02, -1.64]]}, {"site": "O15", "mean": -2.9, "tensor": [[-1.59, 0.02, -1.46], [-0.03, -1.18, -0.04], [-1.81, 0.07, -5.91]]}, {"site": "O16", "mean": -3.19, "tensor": [[-2.47, 0.01, 0.29], [0.02, -5.69, 0], [0.16, 0, -1.41]]}, {"site": "O17", "mean": -3.18, "tensor": [[-1.48, -0.01, -0.28], [0.02, -5.59, 0.02], [-0.25, -0.03, -2.47]]}], "infrared_active_frequencies_cm-1": [50, 59, 60, 67, 68, 76, 76, 80, 84, 87, 88, 96, 110, 111, 115, 117, 117, 122, 123, 127, 128, 134, 138, 152, 156, 158, 162, 168, 169, 182, 186, 191, 192, 192, 197, 200, 203, 210, 212, 219, 220, 224, 227, 228, 229, 235, 238, 240, 244, 247, 248, 249, 254, 255, 258, 260, 261, 262, 263, 265, 266, 271, 272, 273, 274, 276, 277, 281, 284, 287, 288, 289, 295, 298, 301, 306, 312, 319, 323, 324, 329, 331, 339, 349, 366, 368, 373, 376, 385, 394, 402, 423, 426, 440, 444, 448, 448, 453, 459, 461, 462, 466, 468, 468, 471, 475, 475, 554, 577, 590, 591, 593, 599, 599, 603, 607, 650, 657, 675, 699, 717, 737, 747, 821, 841, 863, 902, 915, 982, 983, 986, 990, 991, 997, 1008], "permittivity_that_each_adds": [3.7, 0.01, 0.01, 0.19, 0.05, 1.02, 0.02, 0.59, 0.22, 0.16, 0.0, 0.06, 1.07, 0.28, 0.12, 0.15, 0.23, 0.13, 0.11, 0.79, 0.01, 2.18, 0.01, 1.62, 0.41, 0.38, 0.01, 1.14, 0.0, 1.99, 2.11, 0.48, 0.05, 1.76, 0.74, 0.65, 0.23, 2.13, 0.06, 0.19, 0.4, 0.53, 0.58, 1.26, 0.07, 0.01, 0.65, 2.31, 0.0, 0.59, 0.0, 0.08, 0.0, 0.04, 0.0, 0.02, 0.04, 0.02, 0.0, 0.01, 0.07, 0.57, 0.01, 0.02, 0.05, 0.02, 0.01, 0.03, 0.04, 0.0, 0.06, 0.01, 0.14, 0.01, 0.28, 0.35, 0.0, 0.01, 0.01, 0.01, 0.0, 0.02, 0.0, 0.0, 0.0, 0.01, 0.01, 0.01, 0.0, 0.0, 0.02, 0.0, 0.0, 0.01, 0.0, 0.01, 0.02, 0.02, 0.04, 0.21, 0.06, 0.01, 0.77, 1.0, 0.01, 0.07, 0.23, 0.0, 0.46, 0.0, 0.0, 0.03, 0.0, 0.0, 0.0, 0.0, 0.09, 0.0, 0.41, 0.0, 0.55, 0.69, 0.01, 0.1, 0.04, 0.01, 0.0, 0.01, 0.0, 0.0, 0.0, 0.0, 0.0, 0.0, 0.0], "other_optical_frequencies_cm-1": [], "highest_polar_longitudinal_frequency_cm-1": 1008}, "measured": ["Measured: highest zone-centre phonon 992 cm⁻¹ (powder, Raman spectroscopy)."], "structure": {"cell": {"a": 22.432, "b": 3.822, "c": 17.837, "beta": 123.4}, "sites": [["Nb", "4c", 0.035, 0.0085, 0.2867], ["Nb", "4c", 0.0828, -0.0323, 0.619], ["Nb", "4c", 0.1311, 0.5122, 0.2324], ["Nb", "4c", 0.1333, 0.9962, 0.9543], ["Nb", "4c", 0.2011, 0.0061, 0.5262], ["Nb", "4c", 0.248, 0.5003, 0.1375], ["W", "2a", 0, 0.2537, 0], ["O", "2b", 0, -0.0071, 0.5], ["O", "4c", 0.0241, 0.0035, 0.6735], ["O", "4c", 0.0338, 0.5079, 0.0986], ["O", "4c", 0.0496, 0.0037, 0.8442], ["O", "4c", 0.0496, 0.5077, 0.2708], ["O", "4c", 0.072, 1.0018, 0.0137], ["O", "4c", 0.0903, 0.494, 0.6313], ["O", "4c", 0.1055, 0.0087, 0.2316], ["O", "4c", 0.1223, 0.007, 0.4038], ["O", "4c", 0.1479, 0.0019, 0.5749], ["O", "4c", 0.1494, 0.5006, 0.9908], ["O", "4c", 0.1748, -0.0022, 0.7504], ["O", "4c", 0.1793, 0.5054, 0.1763], ["O", "4c", 0.1969, 0.0029, 0.9189], ["O", "4c", 0.2067, 0.5074, 0.349], ["O", "4c", 0.2218, 0.5063, 0.5195], ["O", "4c", 0.2243, 1.0013, 0.1029]], "relaxed_in": "r²SCAN", "starting_structure": "a calculated one from the Materials Project"}, "ground_state": {"method": "r²SCAN", "program": "dft", "energy_above_hull_meV_per_atom": 0, "magnetic_order": "none"}, "notes_on_the_results": {"notes": ["The k-mesh may be coarse for the vibrations. It wasn't refined further, since a small error in their forces would change the static permittivity by under 4%.", "Of the 38.3 that the ions add to the mean permittivity, 3.70 comes from the vibration at 50 cm⁻¹ (kinetic energy 62% Nb, 26% O and 12% W). The polar vibrations' mean frequency, weighted by what each adds and taken over inverse squares, is 117 cm⁻¹.", "The lowest optical vibration's kinetic energy is 62% Nb, 26% O and 12% W, and the highest one's 93% O."]}, "run_times": {"this_property": ["r²SCAN DFPT Γ-point phonons, permittivity and Born charges with their ground state (46 atoms, 40 k-points, further k-points of its own for the field's response): 12 min on 16 vCPUs (AMD EPYC)."]}}